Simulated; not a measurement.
{"formula": "Sc3HfAl8", "space_group": "R3m", "property": "electric field gradients and quadrupole couplings", "method": {"name": "r²SCAN", "program": "dft", "known_error": "In our tests on 74 crystals, 83 quadrupole couplings of various elements lay typically 10% from the measured ones, and within 25% four times in five, though small ones can be far off."}, "notes": ["The gradients are for atoms at rest. Vzz is the tensor's principal value of largest size. A coupling is the size of eQVzz/h, for the isotope's tabulated quadrupole moment Q (Stone, IAEA, INDC(NDS)-0833, 2021). A site's number counts its element's sites in the structure's order.", "Spin–orbit coupling is left out, which can move the gradients at and beside Hf. In our tests it moved some heavy elements' by next to nothing, and Bi's in Bi₂Se₃ by over half."], "caution": "Some of these results are doubtful; see the notes after them.", "structure": {"cell": {"a": 5.316, "c": 26.062}, "sites": [["Sc", "3a", 0, 0, 0], ["Sc", "3a", 0, 0, 0.125], ["Sc", "3a", 0, 0, 0.5007], ["Hf", "3a", 0, 0, 0.6252], ["Al", "3a", 0, 0, 0.3127], ["Al", "3a", 0, 0, 0.8127], ["Al", "9b", 0.1671, 0.8329, 0.3953], ["Al", "9b", 0.1665, 0.8335, 0.8969]], "relaxed_in": "r²SCAN", "starting_structure": "a calculated one from the Alexandria database"}, "values": {"sites": {"Sc1": {"Vzz_1e21_V_per_m2": 0.61, "asymmetry": 0.0, "isotope": "45Sc", "quadrupole_coupling_size_MHz": 3.26, "highest_NQR_line_MHz": 0.699}, "Sc2": {"Vzz_1e21_V_per_m2": -0.07, "asymmetry": 0.0, "isotope": "45Sc", "quadrupole_coupling_size_MHz": 0.351, "highest_NQR_line_MHz": 0.075}, "Sc3": {"Vzz_1e21_V_per_m2": -0.68, "asymmetry": 0.0, "isotope": "45Sc", "quadrupole_coupling_size_MHz": 3.62, "highest_NQR_line_MHz": 0.776}, "Hf": {"Vzz_1e21_V_per_m2": 0.04, "asymmetry": 0.0, "isotope": "177Hf", "quadrupole_coupling_size_MHz": 3.49, "highest_NQR_line_MHz": 0.747}, "Al1": {"Vzz_1e21_V_per_m2": 0.5, "asymmetry": 0.0, "Vzz_axis": "along c", "isotope": "27Al", "quadrupole_coupling_size_MHz": 1.78, "highest_NQR_line_MHz": 0.533}, "Al2": {"Vzz_1e21_V_per_m2": 0.62, "asymmetry": 0.0, "Vzz_axis": "along c", "isotope": "27Al", "quadrupole_coupling_size_MHz": 2.18, "highest_NQR_line_MHz": 0.655}, "Al3": {"Vzz_1e21_V_per_m2": 0.54, "asymmetry": 0.03, "Vzz_axis": "at 35° to its shortest bond (to Al)", "isotope": "27Al", "quadrupole_coupling_size_MHz": 1.9, "highest_NQR_line_MHz": 0.57}, "Al4": {"Vzz_1e21_V_per_m2": 0.57, "asymmetry": 0.08, "Vzz_axis": "at 36° to its shortest bond (to Al)", "isotope": "27Al", "quadrupole_coupling_size_MHz": 2.03, "highest_NQR_line_MHz": 0.608}}}, "ground_state": {"method": "r²SCAN", "program": "dft", "energy_above_hull_meV_per_atom": 2, "magnetic_order": "none"}, "notes_on_the_results": {"notes": ["By Löwdin's projections, Al2's p orbital along the axis of Vzz holds 0.70 electrons, and the two across it 0.89 each on average; Al3's p orbital along the axis of Vzz holds 0.69 electrons, and the two across it 0.88 each on average; Al4's p orbital along the axis of Vzz holds 0.69 electrons, and the two across it 0.87 each on average. These counts move charge from anions to cations, so they compare only between sites with like neighbours, and to about 0.03 electron. In our tests an imbalance of under 0.2 electron followed the gradient poorly.", "At Sc1, Sc2, Sc3 and Hf, a coarser mesh of k-points may change the gradient by up to a quarter, or by 0.04 × 10²¹ V/m² where it is small."]}, "run_times": {"this_property": ["r²SCAN single point with electric field gradients (12 atoms, 864 k-points): 13 s on 16 vCPUs (AMD EPYC).", "r²SCAN single point with electric field gradients (12 atoms, 500 k-points): 26 s on 4 vCPUs (AMD EPYC).", "r²SCAN single point (12 atoms, 500 k-points): 29 s on 4 vCPUs (AMD EPYC).", "Together these used 7.1 vCPU-minutes."]}}